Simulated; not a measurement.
{"material": "amorphous SiO₂/largely crystalline HfO₂ with an oxide layer of 75% Ge and 25% B", "family": "dipole layers between amorphous silica and largely crystalline hafnia", "design": {"dopant": "Ge", "codopant": "B", "share": 25}, "added_cations_1e14_per_cm2": {"B": 1.81, "Ge": 5.44}, "method": "Learned potentials made this structure. NEP89 quenched the two films, and PET-MAD relaxed them, and then, with every mass set to 25 u, melted the middle of the stack at 5000 K, held it at 3200 K for 4.5 ps, cooled it to 1400 K in 9 ps and then to 100 K, and relaxed it. r²SCAN at 500 eV (PAW, Γ point, dipole correction) then relaxed it for up to 12 steps, towards 0.12 eV/Å. Atoms tagged 0 stayed where the potentials put them, and those tagged 2 moved as one body. The undoped stacks' and crystalline oxides' values were calculated beforehand in the DFT code, with the same PAW files. A threshold shift is the vacuum step of a blank, which is the same stack with a layer of HfO₂, less this stack's.", "check_against_measurements": "This method missed its check: for six elements, differences between mean shifts were 0.32 V off, where 0.25 was allowed and predicting no change gives 0.44. That supports a large change's direction, and not its size. The other quantities are unchecked. No measured shift was compared for B. No measured shift was compared for Ge.", "limits": "There is no silicon channel, gate metal or fixed charge, and the layer was put at the interface by hand. The potentials have no explicit long-range electrostatics. PET-MAD's energies favour large dipoles more than r²SCAN's do, so it probably exaggerates differences between layers. The slab's free faces can set its gap. The melt's height is fixed by an assumed volume for each oxide, which the added thickness mostly repeats.", "note": "This is one small glass. Its step scatters from glass to glass by 0.6 to 1.2 V, depending on the layer, so only the mean of many is a prediction. A state's shares are as the DFT code divides it among the atoms, and another division would give other shares.", "zero_of_the_shifts": "The blank only adds HfO₂ to HfO₂, which should shift nothing, yet its vacuum step lies 0.26 ± 0.05 V from that of the stack with no layer, for an unknown cause. So the zero of these shifts is unsure by about that much, and those from the blank were mostly more negative than the measured ones. This layer's mean shift is negative from the blank and positive from the stack with no layer, so the calculation doesn't show which way it moves a threshold.", "threshold_shift_of_all_cells_V": {"mean": -0.161, "standard_error": 0.087, "cells": 124, "mean_from_the_stack_with_no_layer": 0.099}, "r2SCAN": {"vacuum_step_hafnia_less_silica_eV": -1.513, "slab_gap_eV": 4.232, "highest_filled_state_shares": {"Si": 0.01, "O": 0.95, "Hf": 0.02, "Ge": 0.01, "B": 0.01}, "lowest_empty_state_shares": {"Si": 0.03, "O": 0.54, "Hf": 0.24, "Ge": 0.19, "B": 0.0}, "threshold_shift_V": -0.319, "largest_force_left_eV_per_angstrom": 0.09, "dopants": {"B": {"effective_coordination_number": 2.94, "oxygen_bond_angstrom": 1.371, "share_of_its_oxygens_on_Si": 0.17, "share_of_its_oxygens_on_Hf": 0.5}, "Ge": {"effective_coordination_number": 4.34, "oxygen_bond_angstrom": 1.785, "share_of_its_oxygens_on_Si": 0.24, "share_of_its_oxygens_on_Hf": 0.64}}, "Si_O_Si_bridges": 44, "oxygens_on_one_Si": 8, "O_O_bonds": 0}, "structure_from_the_learned_potentials": {"cell_angstrom": [10.5, 10.5, 29.0], "elements": "Si O O O O Si O Si O O O O O O O O Si O O O O Si Si O Si Si Si Si O O O O O O O O O Si O O O Si Si O O O Si O Si Si Si Si O O Si O O O O O O O Si Si O O Si Si O Si O O Hf O O O Hf O O Hf O Hf Hf Hf O O O Hf Hf Hf O O O O O O O O O O O Hf O Hf Hf O O O Hf Hf O Hf O Hf O O O O O Hf Hf O O O O O Hf O O O O Hf Hf O Hf O O O O O O O Hf Hf O O O O O Ge O O O O Ge Ge O O Ge Ge O O Ge O B O B", "tags": "11111001100110100000000001110111011111111100100110011011011010110000000121211111112121121212121212212222112111111121222221222111221221112222122211111111111111111111111", "positions_angstrom": [[1.099, 9.666, 11.4], [6.958, 4.943, 11.739], [0.489, 3.177, 15.853], [0.977, 8.096, 11.036], [4.026, 0.056, 10.304], [8.188, 0.898, 6.775], [1.486, 5.811, 5.126], [3.863, 0.067, 11.914], [1.148, 5.647, 12.011], [5.612, 6.841, 7.123], [10.018, 4.666, 8.386], [8.036, 3.376, 9.856], [3.21, 9.852, 16.225], [2.063, 1.444, 7.746], [8.642, 9.296, 10.426], [3.98, 1.221, 5.798], [5.26, 0.381, 6.368], [0.76, 6.857, 7.442], [5.217, 0.581, 7.969], [10.128, 4.132, 5.879], [8.543, 2.496, 7.102], [6.962, 6.324, 7.921], [1.515, 7.2, 6.035], [6.756, 0.891, 5.963], [4.861, 9.972, 9.077], [1.807, 6.718, 11.005], [9.385, 2.487, 10.262], [7.92, 5.74, 15.22], [9.312, 0.175, 5.801], [4.286, 1.582, 12.335], [7.682, 10.137, 12.883], [2.632, 3.454, 11.523], [3.102, 7.544, 6.249], [10.284, 10.097, 12.207], [5.289, 3.366, 10.531], [2.35, 10.122, 12.311], [6.232, 9.393, 9.689], [1.148, 4.021, 11.968], [1.386, 10.453, 10.021], [10.254, 1.711, 9.096], [6.478, 5.425, 9.205], [5.954, 5.24, 12.984], [1.259, 4.335, 5.84], [4.125, 8.691, 8.384], [1.723, 5.907, 9.6], [7.865, 5.227, 7.056], [2.407, 1.551, 6.116], [3.312, 7.109, 11.467], [8.761, 10.327, 11.699], [0.943, 5.465, 8.263], [9.067, 4.085, 7.134], [7.716, 9.174, 9.102], [1.144, 5.787, 15.102], [0.387, 9.993, 7.665], [0.277, 4.439, 14.863], [9.228, 4.866, 14.979], [1.448, 0.438, 5.42], [0.711, 3.706, 13.478], [4.736, 4.162, 12.941], [7.754, 7.709, 8.354], [10.49, 3.412, 11.016], [8.077, 10.421, 8.12], [6.7, 4.233, 10.296], [4.222, 3.13, 11.788], [0.643, 8.482, 5.483], [5.111, 9.277, 6.044], [0.287, 9.986, 6.042], [4.492, 8.036, 6.927], [2.027, 2.975, 5.382], [0.948, 0.635, 8.666], [1.867, 4.512, 7.343], [4.894, 2.266, 17.731], [8.582, 9.678, 22.335], [8.904, 6.173, 20.267], [4.701, 9.671, 23.822], [0.904, 6.338, 19.728], [10.356, 0.836, 19.707], [1.665, 7.546, 17.062], [3.727, 7.868, 18.295], [2.49, 6.186, 18.439], [5.799, 1.137, 15.752], [5.085, 8.061, 19.762], [0.748, 0.916, 23.432], [2.407, 9.526, 18.095], [7.467, 0.929, 22.052], [8.946, 1.124, 18.334], [9.23, 7.38, 17.953], [5.999, 0.924, 23.446], [7.437, 10.441, 14.814], [3.339, 6.162, 22.341], [3.597, 9.603, 20.187], [1.892, 9.664, 23.86], [9.031, 4.23, 18.303], [4.702, 6.165, 23.823], [6.065, 6.25, 20.002], [1.894, 6.161, 23.86], [7.974, 9.614, 16.748], [7.147, 6.177, 23.874], [1.897, 2.662, 23.859], [9.284, 0.448, 15.015], [4.752, 4.421, 21.858], [0.75, 7.914, 23.437], [4.748, 0.919, 21.86], [0.749, 4.414, 23.436], [2.787, 2.882, 18.095], [5.358, 10.093, 17.96], [4.705, 2.673, 23.815], [6.736, 4.037, 19.175], [7.634, 5.844, 18.776], [10.125, 7.874, 19.73], [1.389, 1.154, 14.843], [4.731, 0.831, 19.657], [6.776, 5.047, 14.351], [10.478, 4.277, 19.67], [9.994, 0.928, 21.848], [5.926, 9.096, 15.25], [9.999, 7.923, 21.853], [4.752, 7.914, 21.863], [9.952, 9.678, 23.806], [5.998, 4.424, 23.448], [8.585, 6.177, 22.341], [3.543, 6.131, 20.236], [7.47, 7.926, 22.055], [7.148, 2.675, 23.868], [7.144, 9.675, 23.865], [8.864, 9.616, 20.119], [4.916, 4.543, 19.817], [6.145, 9.684, 20.249], [2.221, 0.914, 22.044], [9.953, 6.172, 23.814], [0.994, 2.459, 19.525], [8.583, 2.678, 22.337], [3.338, 9.665, 22.343], [0.681, 10.309, 17.225], [7.426, 10.136, 18.734], [4.704, 9.383, 12.651], [9.996, 4.426, 21.852], [2.225, 7.912, 22.051], [7.469, 4.431, 22.057], [2.221, 4.413, 22.046], [3.854, 2.753, 20.144], [9.955, 2.674, 23.808], [6.0, 7.921, 23.45], [3.337, 2.666, 22.338], [1.414, 4.454, 18.194], [3.126, 7.54, 14.384], [2.916, 0.891, 18.587], [5.487, 6.777, 13.007], [2.717, 2.578, 16.172], [7.908, 7.85, 16.794], [0.574, 8.776, 14.787], [7.331, 5.895, 16.75], [0.878, 9.475, 19.599], [6.72, 1.443, 19.395], [4.07, 7.758, 12.93], [7.901, 2.695, 18.664], [7.18, 2.561, 16.973], [3.897, 4.719, 18.094], [1.616, 7.469, 15.295], [4.892, 10.064, 16.243], [8.982, 2.689, 20.248], [6.833, 7.913, 18.322], [0.361, 10.4, 15.5], [8.233, 7.373, 15.095], [1.536, 2.291, 15.584], [8.694, 1.371, 11.209], [5.915, 2.086, 16.862]]}, "structure_after_r2SCAN": {"cell_angstrom": [10.5, 10.5, 29.0], "elements": "Si O O O O Si O Si O O O O O O O O Si O O O O Si Si O Si Si Si Si O O O O O O O O O Si O O O Si Si O O O Si O Si Si Si Si O O Si O O O O O O O Si Si O O Si Si O Si O O Hf O O O Hf O O Hf O Hf Hf Hf O O O Hf Hf Hf O O O O O O O O O O O Hf O Hf Hf O O O Hf Hf O Hf O Hf O O O O O Hf Hf O O O O O Hf O O O O Hf Hf O Hf O O O O O O O Hf Hf O O O O O Ge O O O O Ge Ge O O Ge Ge O O Ge O B O B", "tags": "11111001100110100000000001110111011111111100100110011011011010110000000121211111112121121212121212212222112111111121222221222111221221112222122211111111111111111111111", "positions_angstrom": [[1.255, 9.595, 11.376], [7.181, 4.844, 11.71], [1.139, 2.709, 15.792], [1.188, 8.008, 11.078], [4.07, 0.019, 10.339], [8.188, 0.898, 6.775], [1.486, 5.811, 5.126], [3.997, -0.029, 11.96], [1.39, 5.498, 12.041], [5.612, 6.841, 7.123], [10.018, 4.666, 8.386], [8.186, 3.337, 9.833], [3.926, 9.184, 16.271], [2.063, 1.444, 7.746], [8.677, 9.298, 10.41], [3.98, 1.221, 5.798], [5.26, 0.381, 6.368], [0.76, 6.857, 7.442], [5.217, 0.581, 7.969], [10.128, 4.132, 5.879], [8.543, 2.496, 7.102], [6.962, 6.324, 7.921], [1.515, 7.2, 6.035], [6.756, 0.891, 5.963], [4.861, 9.972, 9.077], [1.977, 6.607, 11.018], [9.507, 2.468, 10.299], [8.428, 5.142, 15.144], [9.312, 0.175, 5.801], [4.467, 1.482, 12.364], [7.976, 10.057, 12.978], [2.899, 3.369, 11.355], [3.102, 7.544, 6.249], [10.428, 9.983, 12.172], [5.507, 3.244, 10.513], [2.469, 10.08, 12.313], [6.243, 9.39, 9.678], [1.433, 3.874, 11.902], [1.431, 10.407, 9.991], [10.285, 1.704, 9.084], [6.551, 5.392, 9.215], [6.222, 5.09, 12.992], [1.259, 4.335, 5.84], [4.125, 8.691, 8.384], [1.754, 5.859, 9.595], [7.865, 5.227, 7.056], [2.407, 1.551, 6.116], [3.522, 6.954, 11.402], [8.92, 10.286, 11.692], [0.943, 5.465, 8.263], [9.067, 4.085, 7.134], [7.727, 9.175, 9.101], [1.389, 5.357, 15.204], [0.387, 9.993, 7.665], [0.727, 3.927, 14.826], [9.611, 4.117, 14.79], [1.448, 0.438, 5.42], [1.248, 3.358, 13.405], [4.969, 4.042, 12.924], [7.754, 7.709, 8.354], [10.67, 3.351, 11.023], [8.077, 10.421, 8.12], [6.851, 4.182, 10.269], [4.448, 3.014, 11.762], [0.643, 8.482, 5.483], [5.111, 9.277, 6.044], [0.287, 9.986, 6.042], [4.492, 8.036, 6.927], [2.027, 2.975, 5.382], [0.948, 0.635, 8.666], [1.867, 4.512, 7.343], [5.682, 1.643, 17.804], [9.522, 8.937, 22.321], [9.793, 5.42, 20.228], [5.641, 8.93, 23.807], [1.79, 5.631, 19.762], [11.251, 0.08, 19.538], [2.428, 6.925, 17.153], [4.603, 7.146, 18.278], [3.34, 5.484, 18.454], [6.413, 0.571, 15.769], [5.98, 7.311, 19.744], [1.688, 0.175, 23.418], [3.293, 8.802, 18.196], [8.407, 0.188, 22.038], [9.741, 0.438, 18.28], [10.062, 6.651, 17.906], [6.939, 0.183, 23.432], [8.092, 10.01, 14.923], [4.279, 5.421, 22.327], [4.482, 8.861, 20.16], [2.832, 8.923, 23.846], [9.873, 3.511, 18.258], [5.642, 5.424, 23.809], [6.956, 5.509, 19.96], [2.834, 5.42, 23.846], [8.786, 8.941, 16.734], [8.087, 5.436, 23.86], [2.837, 1.922, 23.845], [9.918, 0.078, 15.176], [5.692, 3.68, 21.844], [1.69, 7.173, 23.423], [5.688, 0.178, 21.846], [1.689, 3.673, 23.422], [3.584, 2.188, 18.141], [6.173, 9.447, 17.936], [5.645, 1.932, 23.801], [7.604, 3.319, 19.155], [8.506, 5.12, 18.718], [10.994, 7.136, 19.713], [2.021, 0.591, 15.015], [5.592, 0.13, 19.67], [7.11, 4.798, 14.307], [11.309, 3.574, 19.658], [10.934, 0.187, 21.834], [6.665, 8.55, 15.223], [10.939, 7.182, 21.839], [5.692, 7.172, 21.849], [10.892, 8.936, 23.792], [6.938, 3.683, 23.434], [9.525, 5.436, 22.327], [4.445, 5.418, 20.223], [8.41, 7.184, 22.041], [8.088, 1.934, 23.854], [8.084, 8.934, 23.851], [9.761, 8.899, 20.058], [5.787, 3.809, 19.792], [7.009, 8.953, 20.237], [3.161, 0.173, 22.03], [10.893, 5.431, 23.8], [1.841, 1.759, 19.506], [9.523, 1.937, 22.323], [4.278, 8.924, 22.328], [1.429, 9.844, 17.482], [8.263, 9.431, 18.734], [4.81, 9.231, 12.664], [10.936, 3.685, 21.838], [3.165, 7.172, 22.037], [8.409, 3.69, 22.043], [3.161, 3.672, 22.032], [4.717, 2.039, 20.173], [10.895, 1.933, 23.794], [6.94, 7.18, 23.436], [4.277, 1.924, 22.324], [2.233, 3.778, 18.204], [3.394, 7.079, 14.29], [3.762, 0.184, 18.625], [5.763, 6.632, 13.0], [3.365, 2.063, 16.225], [8.735, 7.187, 16.786], [0.997, 8.306, 15.128], [8.03, 5.204, 16.735], [1.782, 8.689, 19.632], [7.555, 0.738, 19.412], [4.303, 7.548, 12.874], [8.744, 1.976, 18.652], [7.954, 1.815, 16.97], [4.716, 4.016, 18.108], [2.058, 6.956, 15.417], [5.601, 9.436, 16.247], [9.854, 1.972, 20.214], [7.682, 7.244, 18.319], [0.93, 9.956, 15.769], [8.928, 6.719, 15.082], [2.179, 1.802, 15.629], [8.849, 1.35, 11.27], [6.655, 1.446, 16.896]]}, "run_times": ["melt and quench of 2 cells with the learned potential PET-MAD, 64 runs (167 atoms): 2,628 to 5,734 s each on 4 vCPUs (AMD EPYC, Intel Xeon).", "r²SCAN relaxation, 127 runs (167 atoms): 89 to 947 s each on 16 vCPUs (AMD EPYC, Intel Xeon).", "HSE06 single point, 4 runs (167 atoms): 550 to 1,149 s each on 16 vCPUs (AMD EPYC, Intel Xeon)."]}